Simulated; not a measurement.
{"formula": "MgMnO2", "space_group": "Pmmn", "property": "magnetic ground state among collinear orders", "method": {"name": "r²SCAN+U (U = 1.7 eV on Mn)", "program": "dft", "known_error": "On oxides and halides with a U in our tests, it told rightly whether a magnet has a net moment or is an antiferromagnet in 158 of 184, missed measured ordered moments by 0.3 μB on average, and gave an order to 10 of 11 that really have none. Its competing phases and elements may have used any of our builds. Put on one zero, their energies agreed within 0.13 meV per atom in nine of ten, but about one magnetic run in fifty ended in another state."}, "notes": ["The moments are spins alone, and a site's is that within a sphere whose radius is about 0.4 of its atom's shortest bond.", "In our tests on oxides of divalent Mn or Ni, the gap in r²SCAN with a U was mostly too narrow, by up to 1.8 eV."], "caution": "Some of these results are doubtful; see the notes after them.", "values": {"magnetic_order": "antiferromagnetic", "kind_of_order_is_decided_in_this_method": true, "net_moment_μB_per_formula_unit": 0.0, "site_moments_μB": {"Mn": [4.21, -4.21]}, "list_of_orders": [{"order": "the ground state's order (spins opposed in all of the Mn–Mn pairs at 3.06 Å, half at 3.10 Å, all at 4.33 Å, none at 6.12 Å and all at 6.17 Å)", "energy_meV_per_magnetic_atom": -52}, {"order": "spins opposed in all of the Mn–Mn pairs at 3.06 Å, half at 3.10 Å, all at 4.33 Å, none at 6.12 Å and none at 6.17 Å", "energy_meV_per_magnetic_atom": -52}, {"order": "spins opposed in all of the Mn–Mn pairs at 3.06 Å, half at 3.10 Å, none at 4.33 Å, none at 6.12 Å and all at 6.17 Å", "energy_meV_per_magnetic_atom": -35}, {"order": "spins opposed in all of the Mn–Mn pairs at 3.06 Å, half at 3.10 Å, none at 4.33 Å, none at 6.12 Å and none at 6.17 Å", "energy_meV_per_magnetic_atom": -35}, {"order": "parallel spins", "energy_meV_per_magnetic_atom": 0}]}, "structure": {"origin_choice": 2, "cell": {"a": 3.042, "b": 4.331, "c": 6.168}, "sites": [["Mg", "2a", 0.25, 0.25, 0.1205], ["Mn", "2a", 0.25, 0.25, 0.6278], ["O", "2b", 0.25, 0.75, 0.1133], ["O", "2b", 0.25, 0.75, 0.6402]], "relaxed_in": "r²SCAN+U (U = 1.7 eV on Mn)", "starting_structure": "a calculated one from the Open Quantum Materials Database"}, "ground_state": {"method": "r²SCAN+U", "program": "dft", "energy_above_hull_meV_per_atom": 19}, "notes_on_the_results": {"notes": ["By their coarse meshes of k-points, the list's energies can be several meV off.", "Spins are opposed in all of the Mn–Mn pairs at 3.04 Å and in half at 3.08 Å. The pairs that O bridges at over 140° are Mn–O–Mn at 4.33 Å (176°), all opposed.", "This is the lowest state found from ten collinear starts. The list's distances and energies, per Mn, are from rougher runs with fewer k-points, on the structure relaxed from parallel spins. With the two compared states relaxed and with the full k-points, this state lies 55 meV per Mn below parallel spins. The list leaves out further states, from −32 up.", "In its magnetic order, a distortion strains the crystal by up to 0.2%, which is averaged out in the structure that is given."]}}